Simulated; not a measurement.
{"formula": "Al7BN8", "space_group": "Cm", "property": "a dopant's or impurity's charge states, levels and formation energy", "of": {"defect": "Pb on B's site"}, "series": ["Guests on B's site in Al7BN8 (Cm)", "Pb on B's site in different crystals"], "results": {"r²SCAN": {"method": {"name": "r²SCAN supercell at one k-point, searched from several starting structures in PBEsol, corrected for its size, and set against HSE06's band edges, with the energies of the states that are stable or nearly so from a larger supercell of 240 atoms", "program": "VASP 6.6.1 for the supercells and the alignment of the band edges, and our DFT code for the host's permittivities, gap in HSE06 and competing phases, with our own scripts for the search, the relaxations and the size correction", "known_error": "As it's run here, 16 levels of single donors were 0.12 eV from measured ones on average, or 39% of their mean depth. It gave no value for 4 more, which may be the harder ones. The tests of the method as it's run here weren't blind: the calculation, and our rules for which values count, were refined after results on those cases had been seen, though nothing was fitted to them. With earlier builds and no larger supercell, a blind test missed our pass mark on 20 donors, whose depths were 0.15 eV from measured ones on average (75% of the mean depth). Formation energies were checked only for 8 interstitial 3d metals in Si, and were 0.43 eV (16%) from measured ones on average, and mostly too low.", "formation_energies": "They are VASP's, all lowered by 0.05 eV, which is our DFT code's difference from it on single points at a charge of +1, each with its own elements. That is because VASP's PAW files here are lighter."}, "values": {"host_band_gap_in_HSE06_eV": 5.08, "stable_charges": [1, 0, -1], "transition_levels": [{"charges": "+1/0", "above_valence_band_eV": 2.78, "below_conduction_band_eV": 2.3}, {"charges": "0/-1", "above_valence_band_eV": 2.95, "below_conduction_band_eV": 2.14}], "formation_energy_with_fermi_level_at_valence_band_top_eV": {"+1": -0.89, "0": 1.89, "-1": 4.84}, "formation_energy_with_fermi_level_in_mid_gap_eV": 1.65, "growth_for_these_energies": {"favours_the_defect": "most", "chemical_potentials_from_elements_at_0_K_eV": {"Pb": 0.0, "B": -1.72}, "in_equilibrium_with": ["the phases into which the crystal would decompose, in its place", "N₂ gas at 1000 K and 1 bar", "elemental Pb", "solid BN from the Materials Project"]}, "unpaired_electrons": {"+1": 0, "0": 1, "-1": 0}}, "bader_charges": {"method": "Bader's partition of r²SCAN's density in our DFT code, on VASP's structures and spins, in units of e. They are usually much smaller than formal charges.", "by_the_cell's_charge": {"+1": {"guest": 1.62, "atom_that_it_replaces": 2.16, "nearest_neighbours": [{"element": "N", "count": 4, "mean_charge": -2.11, "in_the_perfect_crystal": -2.41}]}, "0": {"guest": 1.27, "atom_that_it_replaces": 2.16, "nearest_neighbours": [{"element": "N", "count": 4, "mean_charge": -2.2, "in_the_perfect_crystal": -2.41}]}, "−1": {"guest": 1.0, "atom_that_it_replaces": 2.16, "nearest_neighbours": [{"element": "N", "count": 4, "mean_charge": -2.32, "in_the_perfect_crystal": -2.41}]}}}, "second_code": {"method": "Our DFT code repeated the stable states in r²SCAN as single points on VASP's structures and spins, with its own PAW files and its own energies of the elements. It then searched each for a lower electronic state, with the spin free and the atoms held. The structures, the band edges, any change in a larger supercell and any hydrogen-like estimate are taken from the first calculation, so those aren't checked.", "levels_above_valence_band": {"(+1/0)": {"VASP_eV": 2.78, "dft_eV": 2.78, "difference_as_percent_of_the_gap": 0.0}, "(0/−1)": {"VASP_eV": 2.95, "dft_eV": 2.94, "difference_as_percent_of_the_gap": -0.2}}, "formation_energy_from_the_elements_in_mid_gap": {"VASP_eV": 3.41, "dft_eV": 3.36, "difference_as_percent": -1.3}, "search_by_charge": {"+1": "It found no state more than 0.05 eV lower.", "0": "It found no state more than 0.05 eV lower.", "−1": "It found no state more than 0.05 eV lower."}}, "g0w0": {"method": "Our DFT code ran G₀W₀ from r²SCAN, without spin–orbit coupling, on the host's own cell, with a k-mesh of 3×3×3, and on the defect's closed shells, with the supercell's 96 sites and one k-point. A closed shell's quasiparticle gives the level with the atoms held, and our own code corrects that for the cell's size, taking its charge as a point. VASP's energy of the relaxation that follows is added where an electron leaves, and subtracted where one arrives. A level that takes several electrons at once is the mean of its steps. These levels weren't converged in the cell's size or checked against measurements, and a d or f level can depend strongly on the functional from which G₀W₀ starts.", "host's_gap_eV": 5.84, "levels": {"(+1/0)": {"r²SCAN's_level_as_percent_of_HSE06's_gap": 55, "G₀W₀'s_level_above_its_valence_band_eV": 3.07, "as_percent_of_its_gap": 53, "steps": [{"from_charge": 1, "to_charge": 0, "G₀W₀'s_level_with_the_atoms_held_eV": 4.05, "r²SCAN's_relaxation_energy_eV": 0.89, "change_in_a_larger_supercell_eV": -0.1}]}, "(0/−1)": {"r²SCAN's_level_as_percent_of_HSE06's_gap": 58, "G₀W₀'s_level_above_its_valence_band_eV": 3.15, "as_percent_of_its_gap": 54, "steps": [{"from_charge": -1, "to_charge": 0, "G₀W₀'s_level_with_the_atoms_held_eV": 2.69, "r²SCAN's_relaxation_energy_eV": 0.7, "change_in_a_larger_supercell_eV": -0.24}]}}}}, "HSE06": {"method": {"name": "HSE06 supercell at one k-point, with the atoms relaxed from where r²SCAN left them after a search in PBEsol, and corrected for its size, with r²SCAN's changes of energy in a larger supercell of 240 atoms", "program": "Our DFT code, after the semilocal runs in VASP 6.6.1, with our own scripts for the search, the relaxations and the size correction", "known_error": "As it's run here, 19 levels of single donors were 0.10 eV from measured ones on average, or 32% of their mean depth. It gave no value for 1 more, which may be the harder ones. The tests of the method as it's run here weren't blind: the calculation, and our rules for which values count, were refined after results on those cases had been seen, though nothing was fitted to them. With an earlier build of VASP, no larger supercell and the atoms held, a blind test missed our pass mark on 20 donors, whose depths were 0.13 eV from measured ones on average (59% of the mean depth)."}, "values": {"host_band_gap_eV": 5.04, "stable_charges": [1, 0, -1], "transition_levels": [{"charges": "+1/0", "above_valence_band_eV": 2.8, "below_conduction_band_eV": 2.25}, {"charges": "0/-1", "above_valence_band_eV": 2.83, "below_conduction_band_eV": 2.22}], "capture_of_a_carrier": {"charge_before": 0, "captures": "hole", "zero_phonon_line_eV": 2.8, "relaxation_energy_eV": 0.93, "mean_phonon_energy_meV": 72, "huang_rhys_factor": 12.9, "classical_barrier_to_nonradiative_capture_eV": 0.95, "emission_peak_if_radiative_eV": 1.87, "emission_width_at_300_K_eV": 0.65}}}, "DD-RSH-CAM": {"method": {"name": "DD-RSH-CAM supercell at one k-point, with the atoms relaxed from where r²SCAN left them after a search in PBEsol, and corrected for its size, with r²SCAN's changes of energy in a larger supercell of 240 atoms", "program": "Our DFT code, after the semilocal runs in VASP 6.6.1, with our own scripts for the search, the relaxations and the size correction", "known_error": "As it's run here, 20 levels of single donors were 0.15 eV from measured ones on average, or 50% of their mean depth, and mostly too deep. The tests of the method as it's run here weren't blind: the calculation, and our rules for which values count, were refined after results on those cases had been seen, though nothing was fitted to them. With an earlier build of VASP, no larger supercell and the atoms held, a blind test missed our pass mark on 17 donors, whose depths were 0.19 eV from measured ones on average (79% of the mean depth)."}, "values": {"host_band_gap_eV": 5.89, "stable_charges": [1, 0, -1], "transition_levels": [{"charges": "+1/0", "above_valence_band_eV": 3.43, "below_conduction_band_eV": 2.46}, {"charges": "0/-1", "above_valence_band_eV": 3.49, "below_conduction_band_eV": 2.4}], "capture_of_a_carrier": {"charge_before": 0, "captures": "hole", "zero_phonon_line_eV": 3.43, "relaxation_energy_eV": 0.96, "mean_phonon_energy_meV": 72, "huang_rhys_factor": 13.3, "classical_barrier_to_nonradiative_capture_eV": 1.59, "emission_peak_if_radiative_eV": 2.47, "emission_width_at_300_K_eV": 0.66}}}}, "formation_energy_from_the_elements_in_mid_gap": {"about": "The guest comes from its element at 0 K, and any atom that it replaces returns to its own, so no compound limits their chemical potentials. The Fermi level is in the middle of HSE06's gap, and each method has its own lowest charge there. The elements have r²SCAN's structures and magnetic orders in each method, but for weak moments and moves worth under 0.05 eV, and any change that r²SCAN found in a larger supercell is added in each. Unless it's noted otherwise, the r²SCAN and rev-vdW-DF2 values are VASP's, shifted by our DFT code's difference from it on single points in r²SCAN. The HSE06 value comes from the same code and supercells as its levels, with no dispersion forces. The rev-vdW-DF2 value comes from single points in VASP on r²SCAN's structures and spins, at each charge within 0.5 eV of the lowest in r²SCAN. HSE06's and rev-vdW-DF2's formation energies haven't been checked against measurements.", "r²SCAN": {"program": "VASP, shifted towards our DFT code", "charge": 1, "energy_eV": 3.36}, "HSE06": {"program": "our DFT code", "charge": 1, "energy_eV": 3.47, "by_charge_with_fermi_level_at_valence_band_top_eV": {"+1": 0.95, "0": 3.75, "−1": 6.58}}, "rev-vdW-DF2": {"program": "VASP, shifted towards our DFT code", "charge": 1, "energy_eV": 3.77}, "agreement": {"on_the_sign": "they agree", "spread_eV": 0.41, "spread_as_percent_of_the_mean_size": 12}}, "explaining_quantities": {"about": "These are for the first supercell, and the charges that came out stable, except those whose energy is only an estimate. Each functional relaxes from the last one's structure, and stops once it's predicted to gain under 8 meV more (16 in r²SCAN, after its first step), so distances may be a few hundredths of an Å off its own minimum, or still the last one's. One k-point can split bonds that should be equal, by as much as 6% for a soft centre in a narrow gap, and so a splitting of that size doesn't show a real distortion. A guest's move off its site may be false too. Orbitals are Kohn–Sham ones at the supercell's one k-point, which misses the band edges, and count from that functional's own valence-band top with no correction for the cell's charge, so they aren't transition levels. The nearest atoms needn't all be bonded.", "host_band_edges_on_r²SCAN's_structure_with_the_mean_potentials_aligned": {"r²SCAN": {"valence_band_top_eV": 0.0, "conduction_band_bottom_eV": 4.35}, "HSE06": {"valence_band_top_eV": -0.65, "conduction_band_bottom_eV": 4.43}}, "host_static_permittivity_in_r²SCAN_principal_values": [8.9, 9.5, 9.6], "r²SCAN": {"moments_and_shares": "within VASP's atomic spheres", "nearest_atoms_of_the_replaced_atom_Å": {"N": [1.63, 1.68, 1.71, 1.71]}, "by_charge": {"+1": {"nearest_atoms_Å": {"N": [2.14, 2.14, 2.14, 2.14]}, "guest_off_its_site_Å": 0.08, "largest_move_of_a_host_atom_Å": 0.47, "the_cell's_moment_μB": 0, "highest_filled_orbital": {"eV": -0.22, "percent_on_the_guest": 0}, "lowest_empty_orbital": {"eV": 2.81, "percent_on_the_guest": 32}}, "0": {"nearest_atoms_Å": {"N": [2.23, 2.26, 2.26, 2.26]}, "guest_off_its_site_Å": 0.09, "largest_move_of_a_host_atom_Å": 0.6, "the_cell's_moment_μB": 1, "moment_on_the_guest_μB": 0.16, "highest_filled_orbital": {"eV": 2.1, "percent_on_the_guest": 30}, "lowest_empty_orbital": {"eV": 2.82, "percent_on_the_guest": 30}}, "-1": {"nearest_atoms_Å": {"N": [2.32, 2.39, 2.4, 2.42]}, "guest_off_its_site_Å": 0.11, "largest_move_of_a_host_atom_Å": 0.77, "the_cell's_moment_μB": 0, "highest_filled_orbital": {"eV": 2.08, "percent_on_the_guest": 26}, "lowest_empty_orbital": {"eV": 4.96, "percent_on_the_guest": 27}}}}, "HSE06": {"moments_and_shares": "Hirshfeld's and Voronoi's, in our DFT code", "nearest_atoms_of_the_replaced_atom_Å": {"N": [1.63, 1.68, 1.71, 1.71]}, "by_charge": {"+1": {"nearest_atoms_Å": {"N": [2.12, 2.13, 2.13, 2.13]}, "guest_off_its_site_Å": 0.08, "largest_move_of_a_host_atom_Å": 0.45, "the_cell's_moment_μB": 0, "highest_filled_orbital": {"eV": -0.25, "percent_on_the_guest": 0}, "lowest_empty_orbital": {"eV": 3.83, "percent_on_the_guest": 26}}, "0": {"nearest_atoms_Å": {"N": [2.24, 2.25, 2.27, 2.28]}, "guest_off_its_site_Å": 0.09, "largest_move_of_a_host_atom_Å": 0.62, "the_cell's_moment_μB": 1, "moment_on_the_guest_μB": 0.19, "highest_filled_orbital": {"eV": 2.31, "percent_on_the_guest": 24}, "lowest_empty_orbital": {"eV": 3.61, "percent_on_the_guest": 23}}, "-1": {"nearest_atoms_Å": {"N": [2.33, 2.4, 2.42, 2.43]}, "guest_off_its_site_Å": 0.12, "largest_move_of_a_host_atom_Å": 0.79, "the_cell's_moment_μB": 0, "highest_filled_orbital": {"eV": 2.21, "percent_on_the_guest": 20}, "lowest_empty_orbital": {"eV": 5.58, "percent_on_the_guest": 18}}}}, "DD-RSH-CAM": {"moments_and_shares": "Hirshfeld's and Voronoi's, in our DFT code", "nearest_atoms_of_the_replaced_atom_Å": {"N": [1.63, 1.68, 1.71, 1.71]}, "by_charge": {"+1": {"nearest_atoms_Å": {"N": [2.12, 2.13, 2.13, 2.13]}, "guest_off_its_site_Å": 0.08, "largest_move_of_a_host_atom_Å": 0.45, "the_cell's_moment_μB": 0, "highest_filled_orbital": {"eV": -0.26, "percent_on_the_guest": 0}, "lowest_empty_orbital": {"eV": 4.87, "percent_on_the_guest": 26}}, "0": {"nearest_atoms_Å": {"N": [2.24, 2.26, 2.27, 2.28]}, "guest_off_its_site_Å": 0.09, "largest_move_of_a_host_atom_Å": 0.61, "the_cell's_moment_μB": 1, "moment_on_the_guest_μB": 0.18, "highest_filled_orbital": {"eV": 2.5, "percent_on_the_guest": 25}, "lowest_empty_orbital": {"eV": 4.68, "percent_on_the_guest": 23}}, "-1": {"nearest_atoms_Å": {"N": [2.33, 2.41, 2.42, 2.43]}, "guest_off_its_site_Å": 0.11, "largest_move_of_a_host_atom_Å": 0.78, "the_cell's_moment_μB": 0, "highest_filled_orbital": {"eV": 2.43, "percent_on_the_guest": 21}, "lowest_empty_orbital": {"eV": 6.49, "percent_on_the_guest": 18}}}}}, "structure": {"host": {"relaxed_in": "r²SCAN", "relaxed_by": "our DFT code", "cell": {"a": 9.766, "b": 6.092, "c": 7.183, "beta": 132.7}, "sites": [["Al", "2a", 0, 0, 0], ["Al", "2a", 0.0951, 0, 0.6771], ["Al", "2a", 0.5158, 0, 0.004], ["Al", "4b", 0.2637, 0.2519, 0.5113], ["Al", "4b", 0.3422, 0.2447, 0.1726], ["B", "2a", 0.5887, 0, 0.6741], ["N", "2a", 0.3234, 0, 0.0039], ["N", "2a", 0.4203, 0, 0.671], ["N", "2a", 0.7938, 0, 0.9766], ["N", "2a", 0.9055, 0, 0.6749], ["N", "4b", 0.0727, 0.2707, 0.5221], ["N", "4b", 0.1504, 0.2458, 0.1743]], "starting_structure": "an ordered model of a disordered alloy, made by putting other elements into a structure from the Materials Project or the Crystallography Open Database and relaxing it with the learned potential PET-OMat"}, "defect_in_r²SCAN": {"supercell_vectors_Å": [[9.766, 0.0, 0.005], [4.883, -9.137, 0.003], [-0.018, 0.0, -10.558]], "the_16_nearest_atoms_from_the_guest_by_charge_Å": {"+1": [["N", 0.59, 0.0, 2.06], ["N", -2.14, 0.0, 0.02], ["N", 0.67, -1.78, -0.99], ["N", 0.67, 1.78, -0.99], ["N", 2.91, 0.0, 0.04], ["Al", 2.46, 0.0, 1.86], ["Al", 2.55, -1.59, -0.88], ["Al", -2.54, 0.0, 1.84], ["Al", 2.55, 1.6, -0.88], ["Al", -0.04, 1.58, -2.72], ["Al", -0.04, -1.57, -2.72], ["Al", -2.59, -1.59, -0.87], ["Al", -2.6, 1.59, -0.86], ["Al", -0.03, -3.18, 0.04], ["Al", -0.03, 3.18, 0.04], ["Al", -0.04, -1.61, 2.78]], "0": [["N", 0.61, 0.0, 2.14], ["N", -2.26, 0.0, 0.04], ["N", 0.72, -1.89, -1.02], ["N", 0.72, 1.89, -1.02], ["N", 2.93, 0.0, 0.06], ["Al", 2.45, 0.0, 1.88], ["Al", -0.03, -1.59, -2.69], ["Al", -0.03, 1.59, -2.69], ["Al", 2.55, -1.6, -0.86], ["Al", 2.55, 1.6, -0.86], ["Al", -2.55, 0.0, 1.86], ["Al", -2.6, -1.58, -0.83], ["Al", -2.6, 1.59, -0.83], ["Al", -0.03, -3.18, 0.05], ["Al", -0.03, 3.18, 0.05], ["Al", -0.03, -1.6, 2.8]], "-1": [["N", 0.64, 0.0, 2.23], ["N", -2.38, 0.0, 0.08], ["N", 0.78, -2.02, -1.05], ["N", 0.79, 2.02, -1.06], ["N", 2.95, 0.0, 0.09], ["Al", -0.01, 1.6, -2.65], ["Al", -0.01, -1.6, -2.65], ["Al", 2.46, 0.0, 1.92], ["Al", 2.57, -1.61, -0.83], ["Al", 2.57, 1.61, -0.84], ["Al", -2.61, 1.58, -0.79], ["Al", -2.61, -1.58, -0.79], ["Al", -2.56, 0.0, 1.89], ["Al", -0.01, 3.19, 0.07], ["Al", -0.02, -3.19, 0.07], ["Al", -0.02, 1.58, 2.83]]}}}, "notes": {"on all the methods": ["Charges from +1 to −1 were calculated, in a supercell of 96 atoms whose images lie 9.8 Å apart. There, at one mean-value k-point, away from Γ, VASP relaxed 25 defect structures with PBEsol, and then, with r²SCAN, the best at each charge that the defect held. A relaxation stops, often at its first step in the second functional, once it is predicted to gain under 4 meV more in the first or 8 meV in the second (16 after its first step), and that gain is counted. One that runs out of steps may have up to 50 meV left. The size correction (after Kumagai and Oba) uses a static permittivity of 8.9 to 9.6 by axis. Of the structures in PBEsol, 12 began from random distortions, at charges of +1, 0 and −1. Where PBEsol left other forms near the best there, the lowest few were relaxed in r²SCAN too. That stage found no clearly lower state that is counted.", "Spin–orbit coupling is left out, and could move a level in the 6p shell of Pb by half an eV or more, though hardly one in its 6s shell.", "Only the nearest neighbours are listed, so longer bonds may be left out.", "Every value leaves out spin–orbit coupling, which in r²SCAN hardly changes the host's gap.", "The host was relaxed with its symmetry kept. On a coarser k-mesh that both codes took, VASP's gap with the supercell's PAW files differs from our DFT code's in HSE06 by −0.005 eV (−0.1%), and in DD-RSH-CAM by −0.019 eV (−0.3%).", "DD-RSH-CAM's share of exact exchange comes from the electronic permittivity in r²SCAN, and wasn't made self-consistent. Fitted to the screening in the random-phase approximation on r²SCAN's bands, its inverse range is 1.45 Å⁻¹.", "The search can still miss a lower structure. In 91 settled defects of a random sample, twelve further random starting structures at each charge that they held lowered the least energy at some Fermi level by over 0.1 eV in 11, in r²SCAN's first supercell. The median of those falls was 0.4 eV (17% of the gap), and the largest 1.9 eV. Counting unstable charges too, 27 of 424 states fell by over 0.1 eV. This record's values include no such further random structures.", "To scale any error here, 0.1 eV is 2% of this crystal's gap in HSE06. The tests and other runs of ours that the methods' notes cite mostly used earlier builds of the programs."], "on r²SCAN": ["Aligned by the mean electrostatic potential, HSE06's valence-band top lies 0.65 eV below r²SCAN's, and its conduction-band bottom 0.08 eV above r²SCAN's, whose gap is 4.35 eV with the supercell's settings. Unless it is said below, a deep level stays put while those edges move, so its depth changes by that edge's shift.", "With r²SCAN, VASP also relaxed the states that are stable or nearly so in a larger supercell, of 240 atoms whose images lie 14.4 Å apart, and corrected them likewise. That changed their energies by −0.08 eV at +1, −0.18 eV at 0 and −0.42 eV at −1. The results include those changes, while the structures and the relaxation that follows a capture are the first cell's. Any other charge takes the change of the nearest one that was repeated. Counting from the valence-band top, the first cell alone gave (+1/0) at 2.88 eV; (0/−1) at 3.19 eV. A still larger cell might move (0/−1) by up to as much again, either way.", "At a charge of +1, it has 4 N at 2.14 Å, where B had 4 N at 1.63 to 1.71 Å. At a charge of 0, with one unpaired electron and 87% of the atoms' spin on one Pb and four N, it has 4 N at 2.23 to 2.26 Å, where B had 4 N at 1.63 to 1.71 Å. At a charge of −1, it has 4 N at 2.32 to 2.42 Å, where B had 4 N at 1.63 to 1.71 Å, and 3 N atoms have moved 0.7 to 0.8 Å away from the defect's site.", "These energies put the crystal 135 meV per atom above its competing phases of other formulas, so it is taken as level with them, which narrows the chemical potentials' range or fixes them.", "Of that relaxation, 0.22 eV is the correction for the cell's size, mostly for the ions' polarisation beyond it. The motion and its forces are only those within the cell. By the forces that set off that motion, the phonons' mean energy is 74 meV, and so the Huang–Rhys factor is 10. That makes the band 0.56 eV wide at half its height in the cold, and 0.59 eV at 300 K. The two states' parabolas cross 1.3 eV up, which is the classical barrier to capture without light. Any error in HSE06's gap passes into these energies. Stiff modes rule the phonons' mean energy, so the Huang–Rhys factor is a lower bound. In our tests of an earlier version of this method in GaN, emission peaks were 0.15 to 0.9 eV too low, or 4 to 26% of its gap.", "N₂ is taken as no richer than at 1000 K and 1 bar, and all else is at 0 K. With the Fermi level less than 0.89 eV above the valence-band top, or less than 0.25 eV below the conduction-band bottom, its energy is below zero, so it would form until it had pushed the Fermi level back. No growth is in equilibrium with so unstable a crystal. ", "The supercell's shape and volume were held, and the strain around this Pb reaches its images, so the formation energies may be too high or too low.", "The charge 0 is stable by only 0.08 eV, which is within this method's error, so it may not be stable at all. HSE06 often makes so wide a gap too narrow, by a few tenths of an eV or, in the widest, by over 2 eV, so levels may lie further from one edge or both than is given, and one just inside the true gap may be missed. The edges' error also passes into the formation energies of charged states, and of those with a shallow or localised carrier.", "The chemical potentials rest on energies at 0 K in r²SCAN, by our DFT code, of the elements, the host and any competing phases, each relaxed within its symmetry and searched for lower magnetic states in small cells. Those phases were picked from lists of known and predicted crystals by earlier calculations and learned potentials' estimates, so one may have been missed. Unmeasured cells that seem to be only the host with a little of the guest weren't counted."], "on HSE06": ["Our DFT code then relaxed the perfect cell and three of the defect's structures in HSE06, on the same lattice. The perfect cell's atoms moved by up to 0.01 Å, which gained 0.01 eV, and the defect's structures were given the same moves beforehand. The valence-band top and the gap of 5.04 eV are HSE06's by our DFT code for the crystal's own cell, whose atoms were relaxed likewise, but on a k-mesh and with its symmetry kept. That narrowed the gap by 0.04 eV.", "At each structure's end our DFT code searched for a lower electronic state, with the net spin free. The atoms were held in that search, so it can miss a state that is lower only once they have moved. For the states that count it found none more than 0.03 eV lower.", "With r²SCAN, VASP also relaxed the states that are stable or nearly so in a larger supercell, of 240 atoms whose images lie 14.4 Å apart, and corrected them likewise. That changed their energies by −0.08 eV at +1, −0.18 eV at 0 and −0.42 eV at −1. HSE06 wasn't run in that cell, and its energies at those charges are given the same changes. A still larger cell might move a level by up to as much again, either way. Any other charge takes the change of the nearest one that was repeated.", "As the Fermi level rises through the gap, the defect's charge goes from +1 to 0, then −1. (+1/0) lies 2.80 eV above the valence-band top and 2.25 eV below the conduction-band bottom. (0/−1) lies 2.83 eV above the valence-band top and 2.22 eV below the conduction-band bottom.", "At a charge of +1, it has 4 N at 2.13 Å, where B had 4 N at 1.63 to 1.71 Å. At a charge of 0, with one unpaired electron and 78% of the atoms' spin on one Pb and four N, it has 4 N at 2.24 to 2.28 Å, where B had 4 N at 1.63 to 1.71 Å. At a charge of −1, it has 4 N at 2.33 to 2.43 Å, where B had 4 N at 1.63 to 1.71 Å, and 3 N atoms have moved 0.7 to 0.8 Å away from the defect's site.", "The defect's own relaxation in HSE06 gained 0.01 eV at +1, 0.01 eV at 0 and 0.02 eV at −1.", "At a charge of 0 the defect can capture a hole from the valence-band top, which frees 2.80 eV. The atoms then move, by 1.2 amu^½ Å in mass-weighted distance, and give 0.93 eV to phonons, so the emission peaks at 1.87 eV. Of that relaxation, 0.23 eV is the correction for the cell's size, mostly for the ions' polarisation beyond it. The motion and its forces are only those within the cell. By the forces that set off that motion, the phonons' mean energy is 72 meV, and so the Huang–Rhys factor is 13. That makes the band 0.61 eV wide at half its height in the cold, and 0.65 eV at 300 K. The two states' parabolas cross 0.95 eV up, which is the classical barrier to capture without light. Any error in HSE06's gap passes into these energies. Stiff modes rule the phonons' mean energy, so the Huang–Rhys factor is a lower bound. This hybrid's light, as it's calculated here, wasn't checked against measurement.", "The charge 0 is stable by only 0.02 eV, which is within this method's error, so it may not be stable at all. HSE06 often makes so wide a gap too narrow, by a few tenths of an eV or, in the widest, by over 2 eV, so levels may lie further from one edge or both than is given, and one just inside the true gap may be missed."], "on DD-RSH-CAM": ["Our DFT code then relaxed the perfect cell and three of the defect's structures in DD-RSH-CAM, on the same lattice. The perfect cell's atoms hardly moved. The valence-band top and the gap of 5.89 eV are DD-RSH-CAM's by our DFT code for the crystal's own cell, whose atoms were relaxed likewise, but on a k-mesh and with its symmetry kept. That hardly changed the gap. DD-RSH-CAM's share of exact exchange falls from 100% at short range to 23% at long range, which is the inverse of the crystal's electronic permittivity, and is half way between at 0.3 Å.", "At each structure's end our DFT code searched for a lower electronic state, with the net spin free. The atoms were held in that search, so it can miss a state that is lower only once they have moved. For the states that count it found none more than 0.03 eV lower.", "With r²SCAN, VASP also relaxed the states that are stable or nearly so in a larger supercell, of 240 atoms whose images lie 14.4 Å apart, and corrected them likewise. That changed their energies by −0.08 eV at +1, −0.18 eV at 0 and −0.42 eV at −1. DD-RSH-CAM wasn't run in that cell, and its energies at those charges are given the same changes. A still larger cell might move a level by up to as much again, either way. Any other charge takes the change of the nearest one that was repeated.", "As the Fermi level rises through the gap, the defect's charge goes from +1 to 0, then −1. (+1/0) lies 3.43 eV above the valence-band top and 2.46 eV below the conduction-band bottom. (0/−1) lies 3.49 eV above the valence-band top and 2.40 eV below the conduction-band bottom.", "That puts (+1/0) 2.30 eV and (0/−1) 2.14 eV below HSE06's conduction-band bottom.", "At a charge of +1, it has 4 N at 2.12 Å, where B had 4 N at 1.63 to 1.71 Å. At a charge of 0, with one unpaired electron and 80% of the atoms' spin on one Pb and four N, it has 4 N at 2.24 to 2.28 Å, where B had 4 N at 1.63 to 1.71 Å. At a charge of −1, it has 4 N at 2.33 to 2.43 Å, where B had 4 N at 1.63 to 1.71 Å, and 3 N atoms have moved 0.7 to 0.8 Å away from the defect's site.", "The defect's own relaxation in DD-RSH-CAM gained 0.02 eV at +1, 0.01 eV at 0 and 0.02 eV at −1.", "At a charge of 0 the defect can capture a hole from the valence-band top, which frees 3.43 eV. The atoms then move, by 1.2 amu^½ Å in mass-weighted distance, and give 0.96 eV to phonons, so the emission peaks at 2.47 eV. Of that relaxation, 0.23 eV is the correction for the cell's size, mostly for the ions' polarisation beyond it. The motion and its forces are only those within the cell. By the forces that set off that motion, the phonons' mean energy is 72 meV, and so the Huang–Rhys factor is 13. That makes the band 0.62 eV wide at half its height in the cold, and 0.66 eV at 300 K. The two states' parabolas cross 1.6 eV up, which is the classical barrier to capture without light. Any error in DD-RSH-CAM's gap passes into these energies. Stiff modes rule the phonons' mean energy, so the Huang–Rhys factor is a lower bound. This hybrid's light, as it's calculated here, wasn't checked against measurement.", "The charge 0 is stable by only 0.03 eV, which is within this method's error, so it may not be stable at all."]}, "run_times": ["HSE06 single point, with a search for lower states, in our DFT code, 2 runs (96 atoms): 106 to 156 s each on 8 vCPUs (AMD EPYC, Intel Xeon).", "HSE06 relaxation, with a search for lower states, in our DFT code, 4 runs (96 atoms): 151 to 778 s each on 8 vCPUs (AMD EPYC, Intel Xeon).", "HSE06 band edges of the host in our DFT code (16 atoms): 18 s on 16 vCPUs (AMD EPYC).", "HSE06 relaxation of the host's own cell in our DFT code (16 atoms): 50 s on 8 vCPUs (AMD EPYC).", "HSE06 band edges of the host in our DFT code (16 atoms): 128 s on 8 vCPUs (Intel Xeon).", "DD-RSH-CAM single point, with a search for lower states, in our DFT code, 2 runs (96 atoms): 243 to 373 s each on 8 vCPUs (AMD EPYC, Intel Xeon).", "DD-RSH-CAM relaxation, with a search for lower states, in our DFT code, 4 runs (96 atoms): 151 to 2,008 s each on 8 vCPUs (AMD EPYC, Intel Xeon).", "DD-RSH-CAM band edges of the host in our DFT code (16 atoms): 27 s on 16 vCPUs (AMD EPYC).", "DD-RSH-CAM relaxation of the host's own cell in our DFT code (16 atoms): 93 s on 8 vCPUs (AMD EPYC).", "DD-RSH-CAM band edges of the host in our DFT code (16 atoms): 83 s on 8 vCPUs (AMD EPYC).", "HSE06 single point of a reference in our DFT code, 2 runs (1 to 12 atoms): 19 to 34 s each on 8 vCPUs (AMD EPYC).", "r²SCAN single point, with a search for lower states, in our DFT code, 4 runs (96 atoms): 30 to 245 s each on 8 vCPUs (AMD EPYC, Intel Xeon).", "r²SCAN single point of a reference in our DFT code, 2 runs (1 to 12 atoms): 3 s each on 8 vCPUs (AMD EPYC).", "G₀W₀ of the host in our DFT code (16 atoms): 20 s on 16 vCPUs (AMD EPYC).", "G₀W₀ of a doped supercell in our DFT code, 2 runs (96 atoms): 45 to 51 s each on 16 vCPUs (AMD EPYC)."]}